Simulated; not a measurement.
{"formula": "Y2AlVO6", "space_group": "P2_1/c", "property": "effective masses", "method": {"name": "r²SCAN+U without spin–orbit coupling or phonons, as the bare bands' conductivity masses, averaged over each edge's carriers at 300 K", "program": "The DFT code and BoltzTraP2 26.3.1"}, "notes": ["A carrier's mass is the harmonic mean over directions.", "The distance to the next band is the least at one k-point, among the states within 0.1 eV of the edge.", "The moments are held in their order, which a real crystal may have lost at 300 K. Another order, even of nearly the same energy, can halve or double a heavy mass.", "Values are capped at 50 mₑ. A heavier mass is only rough, and the interpolation's noise can make it far too light.", "These masses can depend strongly on the U, and with the same U two codes differed by a quarter in one of our tests. Real carriers in such a crystal may hop as small polarons, which are left out.", "The remaining notes are on the crystal's structure and ground state.", "In our tests on oxides, the gap in r²SCAN with a U missed measured ones by 0.5 eV on average, and was about as often too wide as too narrow.", "r²SCAN+U can choose the wrong magnetic order, or give one to a crystal that really has none."], "caution": "Some of these results are doubtful; see the notes after them.", "structure": {"cell": {"a": 5.244, "b": 5.482, "c": 9.107, "beta": 124.97}, "sites": [["Y", "4e", 0.2314, 0.0631, 0.749], ["Al", "2a", 0, 0, 0], ["V", "2d", 0.5, 0, 0.5], ["O", "4e", 0.1319, 0.211, 0.4459], ["O", "4e", 0.2475, 0.6963, 0.4502], ["O", "4e", 0.3438, 0.0309, 0.2441]], "relaxed_in": "r²SCAN+U (U = 1 eV on V)", "starting_structure": "a calculated one from the Alexandria database"}, "values": {"electron_mass_mₑ": "over 50", "electron_masses_by_direction_mₑ": {"at 11° from [10−1]": 28, "at 24° from [101]": "over 50", "along b": "over 50"}, "electron_density_of_states_mass_mₑ": 18, "effective_density_of_conduction_states_at_300_K_per_cm3": 1.9e+21, "distance_to_the_next_conduction_band_of_its_spin_eV": 0.0, "hole_mass_mₑ": 9.1, "hole_masses_by_direction_mₑ": {"at 7° from a": 5.2, "at 7° from the normal to the ab plane": 8.7, "along b": 46}, "hole_density_of_states_mass_mₑ": 10, "effective_density_of_valence_states_at_300_K_per_cm3": 8.1e+20, "distance_to_the_next_valence_band_of_its_spin_eV": 0.0}, "ground_state": {"method": "r²SCAN+U", "program": "dft", "energy_above_hull_meV_per_atom": 6, "magnetic_order": "antiferromagnetic", "kind_of_order_is_decided_in_this_method": false}, "notes_on_the_results": {"notes": ["Electrons: 27.5 mₑ at 11° from [10−1], 80 at 24° from [101] and 1000 along b, with a harmonic mean of 60. Their density-of-states mass, with all bands and valleys, is 17.9 mₑ. At the edge's own wavevector, the next band of its spin lies 0.05 eV higher. Among the states within 0.1 eV of the edge, that vertical distance falls to zero.", "The gap of these bands, 1.52 eV, is well under HSE06's, 3.07, but HSE06 can overstate the gaps of such compounds, so either may be the nearer.", "The magnetic cell is twice as large as the crystal's primitive cell. That folds the bands, so the next band can be the same one, brought from another wavevector.", "The remaining notes are on the crystal's structure and ground state.", "The magnetic order is undecided, since the lowest states are too close to rank with confidence.", "The gap depends on the order: in r²SCAN+U and on the same k-points, another state, with a net moment of 2.0 μB per formula unit, has a gap that is 0.19 eV narrower."], "on_the_method": {"known_error": "We have no test on magnets or on bands as narrow as its electrons' and holes', whose masses depend strongly on the functional and the U, and whose real carriers often hop as small polarons."}}, "run_times": {"this_property": ["r²SCAN+U single point with band energies, 6 runs (40 atoms, 96 k-points, spin-polarised): from 50 s (bands at 1 k-point) to 5.5 min (bands at 320 k-points) on 16 vCPUs (AMD EPYC), summing to 18 min.", "BoltzTraP2, band interpolation and Boltzmann transport (40 atoms, 12 bands, 235 irreducible k-points): 5 s on 4 vCPUs (Intel Xeon).", "Together these used 4.8 vCPU-hours."]}}